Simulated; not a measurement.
{"formula": "SrCaN2", "space_group": "C2/m", "property": "refractive index and optical absorption", "method": {"name": "r²SCAN by independent particles, moved to HSE06's gap, without excitons, local fields, phonons or spin–orbit coupling", "program": "dft", "known_error": "We have no test on magnets, and in our tests on 54 other crystals with direct gaps over 1.2 eV, it missed the refractive index measured below the gap by 3% on average."}, "notes": ["In a magnet one shift for all transitions is crude, and those within an ion's own shell, which colour many such crystals, are missing. Local fields, which are strong in a molecule or a molecular ion, would lower the index most along its bonds, and can halve the birefringence.", "The onsets share the error of HSE06's gap. We have no test on such magnets, and in our tests on 44 magnetic insulators of 3d metals HSE06 missed the measured gap by 0.7 eV on average.", "The remaining notes are on the crystal's structure and ground state.", "r²SCAN can choose the wrong magnetic order, or give one to a crystal that really has none."], "caution": "The crystal's structure or ground state is in some doubt; see the notes after the results.", "structure": {"cell": {"a": 13.348, "b": 3.723, "c": 6.477, "beta": 99.13}, "sites": [["Sr", "4i", 0.1387, 0, 0.3964], ["Ca", "4i", 0.3334, 0, 0.1266], ["N", "4i", 0.2593, 0, 0.7623], ["N", "4i", 0.4736, 0, 0.4119]], "relaxed_in": "r²SCAN", "starting_structure": "a calculated one, made by putting other elements into a structure from the Materials Project or the Crystallography Open Database and relaxing it with the learned potential PET-OMat"}, "values": {"refractive_index_at_long_wavelengths": 2.48, "electronic_permittivity": 6.16, "refractive_index_at_589_nm": 1.97, "refractive_index_at_589_nm_by_polarisation": {"nearly perpendicular to the ac plane": 1.8, "at 19° from c": 1.52, "at 27° from a": 2.67}, "birefringence_at_long_wavelengths": 0.245, "birefringence_at_589_nm": 1.146, "abbe_number": null, "onset_of_direct_absorption_at_1_per_μm_eV": 1.36, "onset_above_band_gap_eV": 0.13, "onset_of_direct_absorption_at_10_per_μm_eV": 1.51, "direct_absorption_at_589_nm_per_μm": 19, "efficiency_of_an_ideal_solar_cell_0.5_μm_thick_by_direct_absorption_percent": 29.3}, "ground_state": {"method": "r²SCAN", "program": "dft", "energy_above_hull_meV_per_atom": 5, "magnetic_order": "antiferromagnetic"}, "notes_on_the_results": {"notes": ["Every transition is moved up by 0.59 eV, which makes the least direct gap 1.36 eV, as in HSE06. The band gap in HSE06 is 1.23 eV, and without phonons nothing is absorbed between the two.", "The transition across r²SCAN's least direct gap is weak: its Kane energy 2|p|²/m is 0.26 eV, as a mean over polarisations. No transition at that point up to 3.0 eV higher has a mean Kane energy of 1 eV.", "Some polarisation reaches 1 per μm at 1.36 eV, and at 1.45 eV all of them do, a spread of 0.09 eV. The first polarisation lies at 44° from c and the last at 11° from a, 85° apart.", "Up to 8 eV, the mean ε₂, smoothed, has peaks of 5.5 at 1.9 eV, 5.0 at 2.9 eV, 3.9 at 5.2 eV and 3.3 at 7.7 eV.", "Light of 589 nm lies above the direct gap, so the index there is the real part of a complex one, which we haven't tested and which can change fast with the wavelength. The mean index doesn't rise from 656 nm to 486, where it is 2.70 and 2.42, so it has no Abbe number.", "Sunlight (AM1.5G) offers 38.4 mA/cm² above the band gap of 1.23 eV, of which a film 500 nm thick on a mirror, with no reflection at its front, absorbs 34.1 by direct transitions. With only the radiative loss of a perfect absorber with that gap, a film's efficiency would be 29.3%.", "The remaining notes are on the crystal's structure and ground state.", "Where a spin is spread over several atoms, as here, the gap in r²SCAN was typically about half of HSE06's in our tests."]}, "run_times": {"this_property": ["HSE06 single point with band energies (16 atoms, 3×3×3 k-mesh, bands at 9 k-points, spin-polarised): 52 s on 16 vCPUs (AMD EPYC).", "r²SCAN single point with independent-particle optics, 2 runs (16 atoms, 150 k-points, spin-polarised): 35 s (1 k-point for the optics, 63 empty bands) and 13 min (102 empty bands) on 16 vCPUs (AMD EPYC).", "Together these used 3.8 vCPU-hours."]}}